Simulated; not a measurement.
{"formula": "RhAu5Zn8", "space_group": "I-4", "property": "optical response and colour of a metal", "method": {"name": "r²SCAN", "program": "dft", "known_error": "In our tests on 21 metals, its reflectance near 633 nm missed the measured one by 4 percentage points in the median, but by 19 to 28 in copper, TiN and AuAl₂, and in an earlier test by 38 in VN."}, "notes": ["The spectrum is that of independent particles, without local fields or spin–orbit coupling. The free electrons' damping isn't calculated, but taken as 0.1 eV. The transitions between bands are smeared by 0.1 eV, and their lifetimes, which would smooth peaks and dips, are left out.", "A reflectance is a flat surface's at normal incidence, and the colour is that of its mirror reflection in daylight. They and ε are means over polarisations. The film is free-standing and has that mean ε, and the sunlight is AM1.5G. The sphere is far smaller than the wavelength, and a value for a range is a mean over photon energy.", "r²SCAN puts the filled d bands of Au too high, so any transitions from them begin too low, in a true metal by some tenths of an eV.", "The lowest plasmon is taken as the first energy at which ε₁ rises through zero with an ε₂ under 2, or under 5 if that zero is sharp. The strongest peak of energy loss can lie far higher. Over 8 eV ε₁ often grazes zero, so the plasmon can be many eV wide, and another zero could have counted. Its energy hasn't been tested against measurement."], "values": {"unscreened_plasma_energy_of_free_electrons_eV": 6.16, "least_unscreened_plasma_energy_over_polarisations_eV": 5.99, "polarisation_of_plasmon_and_onset": "none, as they are those of the mean ε", "lowest_plasmon_eV": 11.88, "interband_onset_eV": null, "reflectance_percent": {"450 nm": 73, "550 nm": 76, "633 nm": 77, "650 nm": 76}, "permittivity_at_633_nm": {"ε1": -22, "ε2": 21}, "interband_ε2": {"0.5 eV": 139, "0.75 eV": 79, "1 eV": 48, "1.25 eV": 36, "1.5 eV": 29, "2 eV": 19, "3 eV": 8.1, "5 eV": 4.3}, "plasmonic_quality_−ε1/ε2_at_633_nm": 1.0, "colour_CIELAB": {"L*": 90, "a*": 1, "b*": 2, "C*": 3}, "sunlight_absorbed_by_an_opaque_piece_percent": 22, "daylight_through_a_10_nm_film_percent": 21, "width_of_hyperbolic_range_eV": 0.0, "absorption_of_a_small_sphere_in_water_um2_per_um3": {"400 to 700 nm": 13, "700 to 1350 nm": 2.4}, "mean_interband_ε2_from_800_to_2500_nm": 59}, "structure": {"cell": {"a": 7.727, "c": 7.534}, "sites": [["Rh", "2a", 0, 0, 0], ["Au", "2c", 0, 0.5, 0.25], ["Au", "8g", 0.1149, 0.2669, 0.6264], ["Zn", "8g", 0.0709, 0.161, 0.2929], ["Zn", "8g", 0.0905, 0.3162, 0.9701]], "relaxed_in": "r²SCAN", "starting_structure": "a calculated one from the Alexandria database"}, "ground_state": {"method": "r²SCAN", "program": "dft", "energy_above_hull_meV_per_atom": 104, "magnetic_order": "none"}, "notes_on_the_results": {"notes": ["The free electrons' plasma energy is 6.16 eV (6.2 across c and 6.0 along c). The mean ε₁ first rises through zero at 9.28 eV, but with an ε₂ of 2.4 that is too damped to count as a plasmon. With such a loss a zero counts only if its width is under a fifth of its energy, and this one's width is more than that energy. The lowest zero that is sharp, or has little loss, is the plasmon at 11.88 eV.", "Up to 8 eV, the mean ε₂ of the transitions between bands has a local peak of 4.6 at 5.4 eV. It is already over 1 at 0.3 eV, the lowest energy that is looked at, so no onset is given. A clear window, in which it stays under 1 just above the plasmon, is looked for only where the plasmon lies under 5 eV.", "Between 0.5 and 5 eV, a small sphere of it in water absorbs with its most prominent peak at 4.32 eV, where its cross-section for each volume is 125 μm² per μm³ and ε is −3.1 + 3.6i for the polarisation that absorbs most. The sphere's plasmon needs ε₁ near −3.5 and a small ε₂."]}, "run_times": {"this_property": ["r²SCAN single point with independent-particle optics (14 atoms, 256 k-points, 180 bands, k·p interpolation between the k-points): 5.2 min on 4 vCPUs (Intel Xeon)."]}}